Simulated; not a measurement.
{"series": "Ions by the loss of NMe2 from TiCl₃₋ₙ(NMe2)ₙ, in the gas", "what_changes": "the number of Cl ligands that NMe2 replaces, n", "about": "These values are gathered from the members' own records, and the series may have further members that aren't given here. A pair of members is compared in the methods that have both. The methods disagree on it if two put it in opposite orders, each by more than any stated margin, and it's otherwise too close to tell if one is within that margin. Signs are counted likewise. A percentage is null where the mean size is within the margin. Agreement between methods doesn't show that they're right.", "quantities": [{"quantity": "the threshold at 0 K of dissociative attachment, with the electron on what is lost, in eV", "methods_and_checks": ["A threshold is the least energy that an electron has to bring for the parts at rest, with no barrier or resonance calculated, and a negative one means that the step gives out energy. Single points in PySCF, in a triple-zeta basis with diffuse functions (quadruple zeta for CCSD(T)), on ωB97X-D3(BJ) structures, with a shared spin–orbit shift and, unless the value is vertical, zero-point energy. A member may never have been made. Each ion has the lowest form that any start reached. Other isomers weren't searched for, and may lie lower. Thresholds of attachment aren't checked against measurements."], "members": [{"member": "e⁻ + TiCl2(NMe2) → TiCl2 + NMe2⁻", "ωB97M-V": 2.88, "PBE0-D3(BJ)": 2.99, "r²SCAN-D4": 3.1, "B2GP-PLYP-D3(BJ)": 3.07, "CCSD(T)": 3.2}, {"member": "e⁻ + TiCl(NMe2)2 → TiCl(NMe2) + NMe2⁻", "ωB97M-V": 2.99, "PBE0-D3(BJ)": 3.02, "r²SCAN-D4": 3.04, "B2GP-PLYP-D3(BJ)": 3.16}, {"member": "e⁻ + Ti(NMe2)3 → Ti(NMe2)2 + NMe2⁻", "ωB97M-V": 3.1, "PBE0-D3(BJ)": 3.04, "r²SCAN-D4": 3.01, "B2GP-PLYP-D3(BJ)": 3.2}], "agreement": {"margin": 0.05, "all methods": {"on_each_member's_sign": {"agree": 3, "disagree": 0}, "on_each_pair's_order": {"agree": 0, "disagree": 2, "too_close_to_tell": 1}}, "PBE0-D3(BJ) against ωB97M-V": {"on_each_member's_sign": {"agree": 3, "disagree": 0}, "on_each_pair's_order": {"agree": 0, "disagree": 0, "too_close_to_tell": 3}, "mean_difference": 0.0267, "mean_absolute_difference_as_percent_of_the_mean_size": 2.2, "mean_absolute_difference_in_changes_between_members_as_percent_of_their_mean_size": 77.3}, "r²SCAN-D4 against ωB97M-V": {"on_each_member's_sign": {"agree": 3, "disagree": 0}, "on_each_pair's_order": {"agree": 0, "disagree": 2, "too_close_to_tell": 1}, "mean_difference": 0.06, "mean_absolute_difference_as_percent_of_the_mean_size": 4.0, "mean_absolute_difference_in_changes_between_members_as_percent_of_their_mean_size": 140.9}, "B2GP-PLYP-D3(BJ) against ωB97M-V": {"on_each_member's_sign": {"agree": 3, "disagree": 0}, "on_each_pair's_order": {"agree": 2, "disagree": 0, "too_close_to_tell": 1}, "mean_difference": 0.153, "mean_absolute_difference_as_percent_of_the_mean_size": 5.1, "mean_absolute_difference_in_changes_between_members_as_percent_of_their_mean_size": 40.9}}}, {"quantity": "the threshold at 0 K of dissociative ionisation, in eV", "methods_and_checks": ["A threshold is the least energy that an electron has to bring for the parts at rest, with no barrier or resonance calculated, and a negative one means that the step gives out energy. Single points in PySCF, in a triple-zeta basis with diffuse functions (quadruple zeta for CCSD(T)), on ωB97X-D3(BJ) structures, with a shared spin–orbit shift and, unless the value is vertical, zero-point energy. A member may never have been made. Each ion has the lowest form that any start reached. Other isomers weren't searched for, and may lie lower. The check that follows covers only the members that are marked as within it. On 16 measured thresholds of dissociative ionisation (of halomethanes, three hydrides and three carbonyls), ωB97M-V is off by a mean of 0.25 eV (2.1%), which passes the limit of 3% that was set beforehand, as do its trends."], "members": [{"member": "e⁻ + TiCl(NMe2)2 → TiCl(NMe2)⁺ + NMe2 + 2 e⁻", "ωB97M-V": 10.15, "PBE0-D3(BJ)": 10.09, "r²SCAN-D4": 10.1, "B2GP-PLYP-D3(BJ)": 10.23}, {"member": "e⁻ + Ti(NMe2)3 → Ti(NMe2)2⁺ + NMe2 + 2 e⁻", "ωB97M-V": 9.27, "PBE0-D3(BJ)": 9.16, "r²SCAN-D4": 9.18, "B2GP-PLYP-D3(BJ)": 9.32}], "agreement": {"margin": 0.05, "all methods": {"on_each_member's_sign": {"agree": 2, "disagree": 0}, "on_each_pair's_order": {"agree": 1, "disagree": 0}}, "PBE0-D3(BJ) against ωB97M-V": {"on_each_member's_sign": {"agree": 2, "disagree": 0}, "on_each_pair's_order": {"agree": 1, "disagree": 0}, "mean_difference": -0.085, "mean_absolute_difference_as_percent_of_the_mean_size": 0.9, "mean_absolute_difference_in_changes_between_members_as_percent_of_their_mean_size": 5.7}, "r²SCAN-D4 against ωB97M-V": {"on_each_member's_sign": {"agree": 2, "disagree": 0}, "on_each_pair's_order": {"agree": 1, "disagree": 0}, "mean_difference": -0.07, "mean_absolute_difference_as_percent_of_the_mean_size": 0.7, "mean_absolute_difference_in_changes_between_members_as_percent_of_their_mean_size": 4.5}, "B2GP-PLYP-D3(BJ) against ωB97M-V": {"on_each_member's_sign": {"agree": 2, "disagree": 0}, "on_each_pair's_order": {"agree": 1, "disagree": 0}, "mean_difference": 0.065, "mean_absolute_difference_as_percent_of_the_mean_size": 0.7, "mean_absolute_difference_in_changes_between_members_as_percent_of_their_mean_size": 3.4}}}, {"quantity": "the threshold at 0 K of dissociative attachment, with the electron on what remains, in eV", "methods_and_checks": ["A threshold is the least energy that an electron has to bring for the parts at rest, with no barrier or resonance calculated, and a negative one means that the step gives out energy. Single points in PySCF, in a triple-zeta basis with diffuse functions (quadruple zeta for CCSD(T)), on ωB97X-D3(BJ) structures, with a shared spin–orbit shift and, unless the value is vertical, zero-point energy. A member may never have been made. Each ion has the lowest form that any start reached. Other isomers weren't searched for, and may lie lower. Thresholds of attachment aren't checked against measurements."], "members": [{"member": "e⁻ + TiCl(NMe2)2 → TiCl(NMe2)⁻ + NMe2", "note": "The methods disagree on the spin of TiCl(NMe2)⁻: the quartet is lower in r²SCAN-D4, by up to 0.03 eV. The relaxed TiCl(NMe2)⁻ is taken as the doublet in every method. In the reference determinant of B2GP-PLYP-D3(BJ), TiCl(NMe2)⁻ is a mixture of spins (⟨S²⟩ is 1.35, against 0.75 for a pure doublet), which makes B2GP-PLYP-D3(BJ) less sure.", "ωB97M-V": 2.67, "PBE0-D3(BJ)": 2.85, "r²SCAN-D4": 2.9, "B2GP-PLYP-D3(BJ)": 3.09}, {"member": "e⁻ + Ti(NMe2)3 → Ti(NMe2)2⁻ + NMe2", "note": "In the reference determinant of B2GP-PLYP-D3(BJ), Ti(NMe2)2⁻ is a mixture of spins (⟨S²⟩ is 1.41, against 0.75 for a pure doublet), which makes B2GP-PLYP-D3(BJ) less sure.", "ωB97M-V": 3.17, "PBE0-D3(BJ)": 3.19, "r²SCAN-D4": 3.22, "B2GP-PLYP-D3(BJ)": 3.49}], "agreement": {"margin": 0.05, "all methods": {"on_each_member's_sign": {"agree": 2, "disagree": 0}, "on_each_pair's_order": {"agree": 1, "disagree": 0}}, "PBE0-D3(BJ) against ωB97M-V": {"on_each_member's_sign": {"agree": 2, "disagree": 0}, "on_each_pair's_order": {"agree": 1, "disagree": 0}, "mean_difference": 0.1, "mean_absolute_difference_as_percent_of_the_mean_size": 3.4, "mean_absolute_difference_in_changes_between_members_as_percent_of_their_mean_size": 32.0}, "r²SCAN-D4 against ωB97M-V": {"on_each_member's_sign": {"agree": 2, "disagree": 0}, "on_each_pair's_order": {"agree": 1, "disagree": 0}, "mean_difference": 0.14, "mean_absolute_difference_as_percent_of_the_mean_size": 4.8, "mean_absolute_difference_in_changes_between_members_as_percent_of_their_mean_size": 36.0}, "B2GP-PLYP-D3(BJ) against ωB97M-V": {"on_each_member's_sign": {"agree": 2, "disagree": 0}, "on_each_pair's_order": {"agree": 1, "disagree": 0}, "mean_difference": 0.37, "mean_absolute_difference_as_percent_of_the_mean_size": 12.7, "mean_absolute_difference_in_changes_between_members_as_percent_of_their_mean_size": 20.0}}}]}